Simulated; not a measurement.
{"formula": "Rb3AgNi2F9", "space_group": "C2/m", "property": "band gap", "method": {"name": "HSE06, without phonons or spin–orbit coupling", "program": "dft", "known_error": "In our tests on 44 magnetic insulators of 3d metals, HSE06 missed the measured gap, mostly an edge of absorption, by 0.7 eV on average, and was usually too wide."}, "notes": ["Whether the gap is direct is judged in the zone of the magnetic cell, which is twice as large as the crystal's primitive cell and folds its bands.", "The remaining notes are on the crystal's structure and ground state.", "r²SCAN+U can choose the wrong magnetic order, or give one to a crystal that really has none."], "caution": "The crystal's structure or ground state is in some doubt; see the notes after the results.", "values": {"band_gap_eV": 1.95, "gap_type": "direct", "least_direct_gap_eV": 1.95, "sizes_of_the_largest_moments_within_atomic_spheres_μB": {"Ni": 1.72, "Ag": 0.59}}, "structure": {"cell": {"a": 10.329, "b": 5.814, "c": 7.26, "beta": 92.51}, "sites": [["Rb", "2a", 0, 0, 0], ["Rb", "4i", 0.3293, 0, 0.6663], ["Ag", "2c", 0, 0, 0.5], ["Ni", "4i", 0.3367, 0, 0.1552], ["F", "2b", 0, 0.5, 0], ["F", "4e", 0.25, 0.25, 0], ["F", "4i", 0.1894, 0, 0.3143], ["F", "8j", 0.0793, 0.259, 0.6806]], "relaxed_in": "r²SCAN+U (U = 2.4 eV on Ni)", "starting_structure": "a calculated one from the Alexandria database"}, "ground_state": {"method": "r²SCAN+U", "program": "dft", "energy_above_hull_meV_per_atom": 8, "band_gap_eV": 0.62, "magnetic_order": "antiferromagnetic"}, "notes_on_the_results": {"notes": ["The remaining notes are on the crystal's structure and ground state.", "The crystal's relaxation began in space group P-3m1 with 15 atoms in the primitive cell, and didn't keep that symmetry.", "The pattern of the opposed spins is in doubt, since the order that was lowest in rougher runs seems to lack a change of structure by which the ground state gained.", "Against the structure on which the magnetic orders were first compared, the lowest one's relaxation strains the crystal by up to 3.1% and shifts atoms by up to 0.13 Å."]}, "run_times": {"this_property": ["HSE06 single point with band energies (30 atoms, 18 k-points, bands at 8 k-points, spin-polarised): 94 s on 16 vCPUs (Intel Xeon)."]}}